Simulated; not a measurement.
{"formula": "Mo3S4", "space_group": "R-3", "property": "surface energy and work function", "of": {"face": "(1 1 -2 0)", "termination": "S, with MoS at 1.22 Å beneath it as cut"}, "method": {"name": "r²SCAN on a slab", "program": "dft", "known_error": "In our r²SCAN tests, work functions were 0.2 eV too low on average and up to 0.7 (37 faces of 16 crystals), and five elements' mean surface energies within 21% of measurement; compounds' are untested."}, "notes": ["The surface stress is rough: in our test on one face of a metal, it went from 0.8 to 1.9 N/m with the mesh and the thickness.", "The cut isn't flat, but goes round some atoms.", "The cut breaks 6.8 Mo–S (2.43 Å) and 3.4 Mo–Mo (3.14 Å) bonds per nm², for the two new faces together.", "The slab is bare and stoichiometric. A learned potential (PET-OMat) chose its cut and starting positions, from which r²SCAN relaxed it. A reconstruction may have been missed, and no other thickness was tried."], "caution": "The crystal's structure or ground state is in some doubt; see the notes after the results.", "values": {"surface_energy_J_per_m2": 0.55, "work_function_eV": 5.48, "tensile_surface_stress_averaged_over_directions_N_per_m": 0.1, "outer_atoms_move_out_from_slab_middle_A": {"S": 0.1}}, "structure": {"cell": {"a": 9.243, "c": 10.956}, "sites": [["Mo", "18f", 0.0137, 0.1743, 0.3897], ["S", "6c", 0, 0, 0.2206], ["S", "18f", 0.019, 0.3785, 0.2476]], "relaxed_in": "r²SCAN", "starting_structure": "a measured one from the Crystallography Open Database", "slab": {"atoms": 42, "thickness_A": 13.9, "surface_cell": {"a": 6.47, "b": 9.05, "gamma": 91.8}}}, "ground_state": {"method": "r²SCAN", "program": "dft", "energy_above_hull_meV_per_atom": 51, "magnetic_order": "none"}, "notes_on_the_results": {"notes": ["The remaining notes are on the crystal's structure and ground state.", "Only estimates put some other structures of this formula higher, so one may still be lower. They rest on stored DFT results in the DFT code's r²SCAN+rVV10, shifted by a fit to the scale of the DFT code's r²SCAN. Only the shift depends on structures that a learned potential relaxed."]}, "run_times": {"this_property": ["The learned potential PET-OMat, first guess at the structure, which DFT may not use (14 atoms): 6 s on 4 vCPUs (AMD EPYC).", "The learned potential PET-OMat, screening and relaxations of candidate slabs, 3 runs (at most 112 atoms): from 87 s (1 face) to 4.4 min (15 faces) on 16 vCPUs, summing to 7.6 min.", "r²SCAN relaxation in a fixed cell, 3 runs (cell with vacuum): from 2.2 min (28 atoms, 36 k-points, 8 steps) to 6.6 min (42 atoms, 24 k-points, 14 steps) on 16 vCPUs (AMD EPYC), summing to 15 min.", "r²SCAN single point, 6 runs: from 23 s (14 atoms, 810 k-points) to 80 s (42 atoms, 54 k-points, cell with vacuum) on 16 vCPUs (AMD EPYC), summing to 4.0 min.", "Together these used 7.0 vCPU-hours.", "These runs were for 3 cuts of its faces together."]}}